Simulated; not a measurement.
{"formula": "Mn2Ni3Ga", "space_group": "P-3m1", "property": "Bader charges", "method": {"name": "r²SCAN, with Bader's analysis of the density", "program": "our DFT code", "known_error": "In our tests on over 100 crystals, our DFT code's and VASP's mean charges of an element differed by 0.01 e in the median, and by about 0.3 e at most, in perchlorates, where our DFT code's match a calculation with all the electrons."}, "notes": ["A Bader charge is not an oxidation state: in a salt it's usually smaller, and in an alloy it also counts how the atoms share the space.", "Our own script averages the atoms' charges, and gives any maximum of the density on a bond between two like atoms of a non-metal or metalloid to those atoms.", "Electrons between the atoms, as in an electride, count as an atom's unless the density has a maximum there.", "The remaining notes are on the crystal's structure and ground state.", "r²SCAN can give a metal moments that are too large, or that the real one lacks, and can choose the wrong order.", "r²SCAN's large moments on Mn made several metals' volumes over 5% too large in our tests."], "structure": {"cell": {"a": 4.092, "c": 5.036}, "sites": [["Mn", "2d", "1/3", "2/3", 0.1721], ["Ni", "1a", 0, 0, 0], ["Ni", "2d", "1/3", "2/3", 0.6726], ["Ga", "1b", 0, 0, 0.5]], "relaxed_in": "r²SCAN", "starting_structure": "a calculated one from the Alexandria database"}, "values": {"mean_charges_e": {"Mn": 0.63, "Ni": -0.48, "Ga": 0.2}, "mean_basin_volumes_Å3": {"Mn": 10.8, "Ni": 13.0, "Ga": 12.6}}, "ground_state": {"method": "r²SCAN", "program": "our DFT code", "energy_above_hull_meV_per_atom": 21, "magnetic_order": "ferromagnetic"}, "run_times": {"this_property": ["Our DFT code, r²SCAN single point with Bader charges (6 atoms, 1,152 k-points, spin-polarised): 1.8 min on 4 vCPUs (Intel Xeon)."]}}